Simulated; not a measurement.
{"material": "InSe on WTeSe", "family": "stacked monolayers of unlike semiconductors", "design": {"first": "WTeSe", "second": "InSe"}, "what": "The band offsets of one monolayer on another. The barrier for an electron is the second sheet's conduction edge less the first's, and for a hole the first's valence edge less the second's. Where a sheet's two faces are of different elements, the one named last faces the other sheet. A polar sheet's free structure may be given either way up. No sheet's stability was tested. Structures are Cartesian, in Å.", "method": "Each free sheet is relaxed in r²SCAN+rVV10 within its structure type, after a rough relaxation in PBEsol. Its band edges against the vacuum are HSE06's, with r²SCAN's shift by spin–orbit coupling. A slightly strained common cell, relaxed in r²SCAN+rVV10, adds the dipole that joining makes. It stands for a twisted or incommensurate stack, on which the spacing and binding depend. The sheets' mixing of states and screening of each other are left out, as are excitons, and an alloy is one ordered cell. All is in VASP, without spin polarisation.", "check_against_measurements": {"summary": "No barrier for electrons was scored against a measurement in this family. Five between dichalcogenides of Mo, W or Pt were missed by 0.07 eV on average (Baranowski 2017, Li 2021, Catanzaro 2023, Zhao 2024, Zhang 2025). The one that was found for another sheet, from MoS₂ into BN, is converted from two measurements for holes that disagree (Xing 2020, Huberich 2026), and the calculation is 1.3 eV under their mean. The barrier for holes failed its check, mostly through doubtful measurements that it missed by up to 2.8 eV, as from WSe₂ into SnS₂ (Zribi 2019). It was 0.4 to 0.5 eV too small into BN from three dichalcogenides (Ulstrup 2019, Sushko 2020, Magorrian 2022), and 0.4 too large from MoSe₂ into PbI₂ (Xiao 2020). From WS₂ into GaS it is 0.97 eV, against 0.58 for stoichiometric GaS and 0.92 for a sulphur-poor film (Lu 2021). The least change below is a guess from those misses. No binding energy was checked.", "properties": {"barrier for electrons": {"bar": "unchecked", "least_change_taken_as_resolved": "0.6 eV"}}, "failed": {"barrier for holes": "an error in a change of 1.12 eV, against a bar of 0.35 and 1.07 for predicting no change, mostly through three doubtful measurements among nine"}}, "caution": "Some of these results are doubtful; see the notes after them.", "first": {"name": "WTeSe", "formula": "WTeSe", "structure_type": "trigonal prisms, like MoS₂", "edges_against_the_facing_vacuum_eV": {"r2SCAN": {"valence": -5.487, "conduction": -4.011}, "HSE06": {"valence": -5.675, "conduction": -3.876}, "HSE06_with_spin_orbit_shift": {"valence": -5.42, "conduction": -3.926}}, "edges_in_this_cell's_zone": ["K", "K"], "gap_eV": 1.493, "least_direct_gap_eV": 1.493, "vacuum_rise_from_far_to_facing_side_eV": 0.772, "before_relaxing": {"symbols": ["Se", "W", "Te"], "cell": [[3.3667, 0.0, 0.0], [-1.68335, 2.915648, 0.0], [0.0, 0.0, 17.626594]], "positions": [[-0.0, 1.943765, 7.0], [0.0, 0.0, 8.681272], [-0.0, 1.943765, 10.626594]]}, "relaxed": {"symbols": ["Se", "W", "Te"], "cell": [[3.420132, 0.0, 0.0], [-1.710066, 2.961921, 0.0], [0.0, 0.0, 17.471381]], "positions": [[-0.0, 1.974614, 7.0], [-0.0, 0.0, 8.614194], [-0.0, 1.974614, 10.471381]]}}, "second": {"name": "InSe", "formula": "InSe", "structure_type": "like GaSe, with pairs of bonded cations", "edges_against_the_facing_vacuum_eV": {"r2SCAN": {"valence": -6.247, "conduction": -4.191}, "HSE06": {"valence": -6.51, "conduction": -4.098}, "HSE06_with_spin_orbit_shift": {"valence": -6.481, "conduction": -4.092}}, "edges_in_this_cell's_zone": ["0.26 Å⁻¹ from Γ", "Γ"], "gap_eV": 2.388, "least_direct_gap_eV": 2.426, "vacuum_rise_from_far_to_facing_side_eV": 0.0, "before_relaxing": {"symbols": ["Se", "In", "In", "Se"], "cell": [[4.0348, 0.0, 0.0], [-2.0174, 3.494239, 0.0], [0.0, 0.0, 19.238218]], "positions": [[0.0, 2.329493, 7.0], [0.0, 0.0, 8.199109], [0.0, 0.0, 11.039109], [0.0, 2.329493, 12.238218]]}, "relaxed": {"symbols": ["Se", "In", "In", "Se"], "cell": [[4.011502, 0.0, 0.0], [-2.005751, 3.474063, 0.0], [0.0, 0.0, 19.338105]], "positions": [[-0.0, 2.316042, 7.0], [-0.0, 0.0, 8.276036], [-0.0, 0.0, 11.062069], [-0.0, 2.316042, 12.338105]]}}, "alignment": "type II, with electrons in InSe and holes in WTeSe, 1.37 eV apart", "barriers_from_first_into_second_eV": {"electron": -0.126, "hole": 1.021}, "stack": {"principal_strains": [[0.0079, 0.0079], [-0.0077, -0.0077]], "spacing_A": 3.478, "rigid_binding_meV_per_A2": 14.46, "rise_of_second_sheet_by_the_dipole_eV": 0.039, "before_relaxing": {"symbols": ["Se", "W", "Te", "Se", "W", "Te", "Se", "W", "Te", "Se", "W", "Te", "Se", "In", "In", "Se", "Se", "In", "In", "Se", "Se", "In", "In", "Se"], "cell": [[6.894406, 0.0, 0.0], [-3.447203, 5.97073, 0.0], [0.0, 0.0, 26.085486]], "positions": [[0.0, 1.990243, 10.471381], [0.0, 0.0, 8.857187], [0.0, 1.990243, 7.0], [-1.723601, 4.975609, 10.471381], [-1.723601, 2.985365, 8.857187], [-1.723601, 4.975609, 7.0], [3.447203, 1.990243, 10.471381], [3.447203, 0.0, 8.857187], [3.447203, 1.990243, 7.0], [1.723602, 4.975609, 10.471381], [1.723602, 2.985365, 8.857187], [1.723602, 4.975609, 7.0], [2.608135, 0.17, 19.085486], [3.757203, 2.160243, 17.80945], [3.757203, 2.160243, 15.023417], [2.608135, 0.17, 13.747381], [-0.839068, 2.160243, 19.085486], [0.31, 4.150487, 17.80945], [0.31, 4.150487, 15.023417], [-0.839068, 2.160243, 13.747381], [2.608135, 4.150487, 19.085486], [0.31, 0.17, 17.80945], [0.31, 0.17, 15.023417], [2.608135, 4.150487, 13.747381]]}, "relaxed": {"symbols": ["Se", "W", "Te", "Se", "W", "Te", "Se", "W", "Te", "Se", "W", "Te", "Se", "In", "In", "Se", "Se", "In", "In", "Se", "Se", "In", "In", "Se"], "cell": [[6.894406, 0.0, 0.0], [-3.447203, 5.97073, 0.0], [0.0, 0.0, 26.292035]], "positions": [[0.006824, 1.989408, 10.443135], [0.000271, -0.001321, 8.846044], [0.00119, 1.990364, 7.0], [-1.725536, 4.971706, 10.452618], [-1.722952, 2.984287, 8.847025], [-1.723442, 4.975075, 7.000616], [3.448817, 1.991213, 10.456385], [3.444858, 0.001353, 8.847414], [3.447947, 1.990494, 7.000844], [1.718955, 4.980019, 10.449316], [1.726623, 2.987046, 8.846289], [1.7231, 4.976535, 7.000323], [2.607924, 0.169779, 19.292035], [3.756081, 2.159476, 18.000038], [3.75501, 2.159501, 15.223656], [2.611213, 0.173794, 13.924464], [-0.838624, 2.160697, 19.291289], [0.309655, 4.150095, 18.000041], [0.309251, 4.151053, 15.218465], [-0.84672, 2.161676, 13.933874], [2.60811, 4.151405, 19.291927], [0.309558, 0.16937, 17.99988], [0.310116, 0.168629, 15.217579], [2.612194, 4.145402, 13.927613]]}}, "notes_on_the_results": {"warnings": ["One barrier is too near zero for this method to settle the type of alignment."]}, "run_times": ["r²SCAN+rVV10 relaxation of a free sheet in VASP, on 9×9 k-points (3 atoms): 325 s on 16 vCPUs (Intel Xeon).", "r²SCAN and HSE06 bands of a free sheet in VASP, on 18×18 k-points (3 atoms): 241 s on 16 vCPUs (Intel Xeon).", "r²SCAN bands of a free sheet with spin–orbit coupling in VASP, on 36×36 k-points (3 atoms): 333 s on 16 vCPUs (AMD EPYC).", "r²SCAN+rVV10 relaxation of a free sheet in VASP, on 8×8 k-points (4 atoms): 367 s on 16 vCPUs (AMD EPYC).", "r²SCAN and HSE06 bands of a free sheet in VASP, on 12×12 k-points (4 atoms): 353 s on 16 vCPUs (AMD EPYC).", "r²SCAN bands of a free sheet with spin–orbit coupling in VASP, on 24×24 k-points (4 atoms): 667 s on 16 vCPUs (AMD EPYC).", "r²SCAN+rVV10 search for the stack's spacing in VASP, on 3×3 k-points (24 atoms): 1,030 s on 16 vCPUs (AMD EPYC).", "r²SCAN+rVV10 relaxation of the stack in VASP, on 3×3 k-points (24 atoms): 847 s on 16 vCPUs (AMD EPYC).", "r²SCAN+rVV10 energy and dipole of the stack in VASP, on 3×3 k-points (24 atoms): 430 s on 16 vCPUs (AMD EPYC).", "r²SCAN+rVV10 energy and dipole of the stack's lower sheet in VASP, on 3×3 k-points (12 atoms): 179 s on 16 vCPUs (AMD EPYC).", "r²SCAN+rVV10 energy and dipole of the stack's upper sheet in VASP, on 3×3 k-points (12 atoms): 183 s on 16 vCPUs (AMD EPYC)."]}